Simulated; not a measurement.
{"formula": "La3SbN2", "space_group": "Pmmn", "property": "relaxed structure and formation energy", "method": {"name": "r²SCAN", "program": "dft", "known_error": "On compounds other than oxides and halides in our tests, it missed measured formation enthalpies by 0.06 eV per atom and volumes by 1.6% on average. Its competing phases and elements may have used one too. Put on one zero, their energies agreed within 0.13 meV per atom in nine of ten, but about one magnetic run in fifty ended in another state."}, "notes": ["The values with spin–orbit coupling rest on a further run, with no atom moved. All the others leave it out.", "The hull is built from a list of measured and predicted phases of these elements, in the same method. Most of those were relaxed by a learned potential and then loosely by DFT, which in a few left the potential's cell as it was.", "A label such as La1 counts that element's sites, in the structure's order.", "The formation energy is relative to double hcp La, rhombohedral Sb and N₂ molecules.", "Our list of phases has no other structure of this formula, so none was compared."], "caution": "Some of these results are doubtful; see the notes after them.", "structure": {"origin_choice": 2, "cell": {"a": 4.385, "b": 12.608, "c": 5.341}, "sites": [["La", "2a", 0.25, 0.25, 0.2226], ["La", "4e", 0.25, 0.0258, 0.7498], ["Sb", "2b", 0.25, 0.75, 0.3077], ["N", "4e", 0.25, 0.0588, 0.1826]], "relaxed_in": "r²SCAN", "before_relaxation": {"source": "a calculated one from the Alexandria database", "space_group": "Pmmn", "origin_choice": 2, "cell": {"a": 4.375, "b": 12.574, "c": 5.383}, "sites": [["La", "2a", 0.25, 0.25, 0.2232], ["La", "4e", 0.25, 0.0257, 0.7508], ["Sb", "2b", 0.25, 0.75, 0.3083], ["N", "4e", 0.25, 0.0588, 0.1796]]}}, "values": {"formation_energy_eV_per_atom": -1.555, "energy_above_hull_meV_per_atom": 13, "cohesive_energy_eV_per_atom": 5.54, "band_gap_eV": 0.14, "gap_is_direct": true, "least_direct_gap_eV": 0.14, "density_g_per_cm3": 6.37, "volume_Å3_per_atom": 24.61, "magnetic_order": "none", "formation_energy_with_spin_orbit_eV_per_atom": -1.556, "band_gap_with_spin_orbit_eV": 0.15, "least_direct_gap_with_spin_orbit_eV": 0.15, "dimensions_of_bonding": 3, "is_polar": false, "nearest_neighbours_Å": {"La–N": 2.35, "La–Sb": 3.33}, "neighbours": {"La1": "2 N at 2.42 Å (170° apart), 4 Sb (2 at 3.33 and 2 at 3.58 Å) and 4 La (2 at 3.79 and 2 at 3.99 Å)", "La2": "4 N (1 at 2.35, 2 at 2.46 and 1 at 3.06 Å), 6 La at 3.51 to 3.99 Å and 2 Sb at 3.59 Å [1 more Sb at 4.20 Å]", "Sb": "8 La (2 at 3.33, 2 at 3.58 and 4 at 3.59 Å) [2 more La at 4.20 Å]", "N": "5 La (4 at 2.35 to 2.46 and 1 at 3.06 Å)"}, "lowest_mixture_of_other_formulas": [{"formula": "La2SbN", "space_group": "P4/nmm", "share_of_atoms": 0.667, "formation_energy_eV_per_atom": -1.586, "structure_is_by_analogy": true}, {"formula": "LaN", "space_group": "I4mm", "share_of_atoms": 0.333, "formation_energy_eV_per_atom": -1.531, "structure_is_from": "our own calculations"}], "energy_above_that_mixture_meV_per_atom": 13}, "notes_on_the_results": {"notes": ["DFT reaches this structure both by itself and after a learned potential has taken the relaxation's first steps. No distortion of lower symmetry was looked for, except any that an order of spins or orbitals brings, so the crystal may be unstable against one.", "With a gap as narrow as this crystal's, r²SCAN can put the wrong valley lowest, as it does in Ge.", "Through its 2 N, La1 shares corners with 8 La (La–N–La 93 to 115°). Through its 4 N, La2 shares edges with 4 La, and corners with 8 La (La–N–La 93 to 162°). That count leaves out Sb.", "The LaN in the mixture lies 12 meV per atom below a measured form, which is in space group Fm-3m (COD 1537959).", "No moments survive from a start with parallel spins.", "The band gap is direct, at Γ.", "Spin–orbit coupling changes the gap by at most a third, and on average narrows the direct gaps by under a third of the least one, so the bands are taken not to be inverted by it.", "In r²SCAN, a gap as narrow as this crystal's is often half the real one, or less."]}, "run_times": {"relaxation_and_ground_state": ["The learned potential PET-MAD, first guess at the structure, which DFT may not use (12 atoms): 12 s on 4 vCPUs (AMD EPYC).", "r²SCAN single point, 8 runs (12 atoms): from 5 s (40 k-points, light settings) to 26 s (120 k-points) on 4 vCPUs, summing to 2.0 min.", "r²SCAN relaxation, 2 runs (12 atoms): 8 s (40 k-points, 4 steps) and 22 s (72 k-points, 7 steps) on 4 vCPUs (AMD EPYC 9R45).", "r²SCAN single point with band energies, 2 runs (12 atoms, 80 k-points): 14 s (bands at 4 k-points) and 35 s (bands at 110 k-points) on 4 vCPUs (AMD EPYC).", "r²SCAN+SOC single point with band energies (12 atoms, 40 k-points, bands at 11 k-points): 12 s on 16 vCPUs (AMD EPYC).", "r²SCAN+SOC single point with band energies (12 atoms, 40 k-points, with a search for the band edges over many further k-points): 3 s on one H100 GPU.", "Together these used 17 vCPU-minutes and 3 s of an H100."]}}